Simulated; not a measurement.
{"formula": "Ba5Bi2O10", "space_group": "Cc", "property": "point defect", "of": {"defect": "N on O's site", "site": ["O", "4a", 0.3157, 0.067, 0.1256]}, "method": {"name": "r²SCAN supercell at one k-point, searched from several starting structures in PBEsol, corrected for its size, and set against HSE06's band edges", "program": "VASP 6.6.1, with our DFT code for the band edges and the permittivity, and pydefect 0.10.1 for the correction", "known_error": "Twenty-four acceptors' levels were 0.26 eV from measured ones on average, and mostly too deep; formation energies were 0.5 eV off for Schottky and Frenkel pairs, nearly all in halides, and a like calculation of neutral oxygen vacancies was 0.8 eV off."}, "notes": ["The remaining notes are on the crystal's structure and ground state.", "The gap in r²SCAN is typically 20 to 30% too narrow, by our tests."], "caution": "Some of these results are doubtful; see the notes after them.", "values": {"host_band_gap_eV": 2.79, "stable_charges": [1, 0, -1], "transition_levels": [{"charges": "+1/0", "above_valence_band_eV": 1.31, "below_conduction_band_eV": 1.47}, {"charges": "0/-1", "above_valence_band_eV": 1.57, "below_conduction_band_eV": 1.21}], "formation_energy_with_fermi_level_at_valence_band_top_eV": {"+1": 3.12, "0": 4.43, "-1": 6.0}, "formation_energy_with_fermi_level_in_mid_gap_eV": 4.43, "growth_for_these_energies": {"chemical_potentials_from_elements_at_0_K_eV": {"N": -1.03, "O": -1.03}, "in_equilibrium_with": ["N₂ gas at 1000 K and 1 bar", "solid Ba₄Bi₂O₉ (structure by analogy)", "solid Ba₂BiO₄ (structure by analogy)"]}, "unpaired_electrons": {"+1": 0, "0": 1, "-1": 0}}, "structure": {"cell": {"a": 6.254, "b": 10.869, "c": 18.474, "beta": 88.55}, "sites": [["Ba", "4a", 0, 0.0088, 0], ["Ba", "4a", 0.0223, 0.0145, 0.7442], ["Ba", "4a", 0.0226, 0.3175, 0.8951], ["Ba", "4a", 0.0475, 0.3409, 0.3507], ["Ba", "4a", 0.505, 0.1685, 0.6235], ["Bi", "4a", 0.0241, 0.3473, 0.7042], ["Bi", "4a", 0.4951, 0.1716, 0.0416], ["O", "4a", 0.0899, 0.4811, 0.2439], ["O", "4a", 0.182, 0.2136, 0.4779], ["O", "4a", 0.2532, 0.3829, 0.6112], ["O", "4a", 0.2119, 0.2353, 0.0032], ["O", "4a", 0.2562, 0.2541, 0.7586], ["O", "4a", 0.2699, 0.1843, 0.2745], ["O", "4a", 0.3157, 0.067, 0.1256], ["O", "4a", 0.4463, 0.4184, 0.3729], ["O", "4a", 0.5182, 0.0174, 0.9781], ["O", "4a", 0.4655, 0.3077, 0.132]], "relaxed_in": "r²SCAN", "starting_structure": "a guess, made by putting other elements into another crystal's structure, and relaxing or resizing it with learned potentials"}, "ground_state": {"method": "r²SCAN", "program": "our DFT code", "energy_above_hull_meV_per_atom": 5, "magnetic_order": "none"}, "notes_on_the_results": {"notes": ["Charges from +1 to −1 were calculated, in a supercell of 102 atoms whose images lie 10.8 Å apart. There, at one mean-value k-point, away from Γ, VASP relaxed twelve defect structures with PBEsol, and then, with r²SCAN, the best at each charge that the defect held. A relaxation stops, often at its first step in the second functional, once it is predicted to gain under 4 meV more in the first or 8 meV in the second, and that gain is counted. One that runs out of steps may have up to 50 meV left. The size correction (after Kumagai and Oba) uses a static permittivity of 18 to 23 by axis. Of three sites it is on the one that is lowest at a charge of −1, by 0.47 and 1.74 eV in PBEsol. Its other charges were started only there, and on another site its levels may differ. Of the ten sites that O has, only three were calculated.", "Aligned by the mean electrostatic potential, HSE06's valence-band top lies 0.71 eV below r²SCAN's, and its conduction-band bottom 0.28 eV above r²SCAN's, whose gap is 1.80 eV with the supercell's settings. These values leave out spin–orbit coupling, which widens the ground state's gap by 0.02 eV. Unless it is said below, a deep level stays put while those edges move, so its depth changes by that edge's shift.", "At a charge of −1, it has 2 Bi at 2.17 Å and 3 Ba at 2.94 to 3.03 Å, where O had 2 Bi at 2.20 Å and 3 Ba at 2.82 to 3.15 Å. At a charge of 0, with one unpaired electron and 74% of the atoms' spin on one N and one O, it has 1 O at 1.28 Å and 1 Bi at 2.32 Å, where O had 2 Bi at 2.20 Å and 3 Ba at 2.82 to 3.15 Å (of which 3 Ba are now 5.24 to 5.44 Å away and 1 Bi is now 2.81 Å away), and lies 3.1 Å off the site, and one O atom has moved 1.3 Å away from the defect's site. At a charge of +1, it has 1 O at 1.29 Å and 1 Bi at 2.37 Å, where O had 2 Bi at 2.20 Å and 3 Ba at 2.82 to 3.15 Å (of which 3 Ba are now 5.14 to 5.39 Å away and 1 Bi is now 2.42 Å away), and lies 2.9 Å off the site, and one O atom has moved 1.3 Å away from the defect's site.", "By these energies the crystal can't form from O₂ at 1000 K and 1 bar (−1.10 eV for O), so, of the growths that its competing phases allow, the one that needs the least of that gas is taken, whether or not it is the best. These energies put the crystal 5 meV per atom above its competing phases of other formulas, which is within the functional's error, so it is taken as level with them, which narrows the chemical potentials' range or fixes them.", "At a charge of −1 the defect can capture a hole from the valence-band top, which frees 1.57 eV. Its luminescence isn't settled, since with the atoms held the charge of 0 didn't stay on the defect, so these numbers are only for information. The atoms then rearrange, by 22.3 amu^½ Å in mass-weighted distance, and give 0.83 eV to phonons, so the emission peaks at 0.74 eV. Of that relaxation, 0.17 eV is the correction for the cell's size, mostly for the ions' polarisation beyond it. The motion and its forces are only those within the cell. An atom moves by 1.5 Å or more, so that distance is too long if a like site lies nearer. By the forces that set off that motion, the phonons' mean energy is 14 meV, and so the Huang–Rhys factor is 60. That makes the band 0.25 eV wide at half its height in the cold, and 0.49 eV at 300 K. The two states' parabolas cross 0.16 eV up, which is the classical barrier to capture without light. Any error in HSE06's gap passes into these energies.", "At a charge of 0 and +1 it has moved so far that it is really an interstitial beside a vacancy. Only the nearest neighbours are listed, so longer bonds may be left out. In such a compound of Bi, HSE06's gap may be too wide as well as too narrow, and the levels' depths err with it. The edges' error also passes into the formation energies of charged states, and of those with a shallow or localised carrier.", "The remaining notes are on the crystal's structure and ground state.", "The crystal's relaxation moved far from the starting structure."]}, "run_times": {"this_property": ["Our DFT code, r²SCAN single point (34 atoms, 16 k-points): 43 s on 4 vCPUs (Intel Xeon).", "Our DFT code, HSE06 single point with band energies (34 atoms, 16 k-points, bands at 1 k-point): 4.3 min on 32 vCPUs (Intel Xeon).", "Our DFT code, r²SCAN single point with band energies (34 atoms, 30 k-points, bands at 4 k-points): 26 s on 16 vCPUs (Intel Xeon).", "Our DFT code, r²SCAN DFPT Γ-point phonons, permittivity and Born charges with their ground state (34 atoms, 30 k-points, further k-points of its own for the field's response): 3.1 min on 16 vCPUs (AMD EPYC).", "pydefect, finite-size charge corrections, 19 runs: 2 to 7 s each on 4 vCPUs, summing to 63 s.", "Its runs, timed or not, include those on the perfect crystal, and any on an element, but not those behind its hull of competing phases."]}}